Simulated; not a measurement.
{"formula": "MnRu5Ga4", "space_group": "P4/mmm", "property": "plasma frequency and Fermi velocity", "method": {"name": "r²SCAN", "program": "The DFT code and BoltzTraP2 26.3.1", "known_error": "In our tests on 28 metals, its plasma frequencies missed the measured ones by 13% in the median and were mostly too high, most of all in the magnets Fe and FeSn, at 1.7 and 2.6 times the measured."}, "notes": ["BoltzTraP2 interpolated the bands from 544 irreducible k-points. The sums over the Fermi surface are at 300 K, without spin–orbit coupling. The plasma frequency is Drude's, unscreened. All electrons are taken to have one mean free path λ, which isn't calculated. Correlations that make electrons heavier are left out.", "These are the figures of the magnetic order that is given, and can change much with that order.", "The remaining notes are on the crystal's structure and ground state.", "r²SCAN can give a metal moments that are too large, or that the real one lacks, and can choose the wrong order."], "caution": "The crystal's structure or ground state is in some doubt; see the notes after the results.", "values": {"plasma_frequency_eV": 5.05, "rms_fermi_velocity_1e5_m_per_s": 4.5, "resistivity_times_mean_free_path_1e-16_ohm_m2": 11.1, "lowest_plasma_frequency_eV": 2.07, "highest_plasma_frequency_eV": 6.01, "resistivity_times_mean_free_path_along_best_axis_1e-16_ohm_m2": 7.98, "resistivity_times_mean_free_path_along_worst_axis_1e-16_ohm_m2": 53.4}, "structure": {"cell": {"a": 2.998, "c": 14.951}, "sites": [["Mn", "1a", 0, 0, 0], ["Ru", "1d", 0.5, 0.5, 0.5], ["Ru", "2h", 0.5, 0.5, 0.0986], ["Ru", "2h", 0.5, 0.5, 0.2983], ["Ga", "2g", 0, 0, 0.2004], ["Ga", "2g", 0, 0, 0.3997]], "relaxed_in": "r²SCAN", "starting_structure": "a calculated one from the Alexandria database"}, "ground_state": {"method": "r²SCAN", "program": "dft", "energy_above_hull_meV_per_atom": 30, "magnetic_order": "antiferromagnetic", "kind_of_order_is_decided_in_this_method": false}, "notes_on_the_results": {"notes": ["The plasma frequency is 6.01 eV in the ab plane and 2.07 along c, with a root mean square of 5.05. On their own k-mesh, these sums have 0.65 states per eV and atom at the Fermi level.", "The resistivity times λ is 7.98 × 10⁻¹⁶ Ω m² in the ab plane and 53.4 along c, with a harmonic mean of 11.1.", "The remaining notes are on the crystal's structure and ground state.", "The magnetic order is undecided, since the lowest states are too close to rank with confidence."]}, "run_times": {"this_property": ["r²SCAN single point with band energies, 8 runs (20 atoms, 576 k-points, spin-polarised): from 44 s (bands at 45 k-points) to 2.2 min (bands at 320 k-points) on 16 vCPUs (AMD EPYC), summing to 12 min.", "BoltzTraP2, band interpolation and Boltzmann transport, 4 runs (20 atoms, 44 bands): from 12 s (45 irreducible k-points) to 20 s (544 irreducible k-points) on 4 vCPUs (AMD EPYC), summing to 62 s.", "Together these used 3.3 vCPU-hours."]}}